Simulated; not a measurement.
{"formula": "Sr6Mg23", "space_group": "Fm-3m", "property": "electric field gradients and quadrupole couplings", "method": {"name": "r²SCAN", "program": "dft", "known_error": "In our tests on 74 crystals, 83 quadrupole couplings of various elements lay typically 10% from the measured ones, and within 25% four times in five, though small ones can be far off."}, "caution": "Some of these results are doubtful; see the notes after them.", "structure": {"cell": {"a": 14.894}, "sites": [["Sr", "24e", 0.2926, 0, 0], ["Mg", "4a", 0, 0, 0], ["Mg", "24d", 0, 0.25, 0.25], ["Mg", "32f", 0.1223, 0.1223, 0.1223], ["Mg", "32f", 0.3248, 0.3248, 0.3248]], "relaxed_in": "r²SCAN", "starting_structure": "a calculated one from the Materials Project"}, "values": {"sites": null}, "ground_state": {"method": "r²SCAN", "program": "dft", "energy_above_hull_meV_per_atom": 0, "magnetic_order": "none"}, "notes_on_the_results": {"notes": ["The gradients are for atoms at rest. Vzz is the tensor's principal value of largest size, in 10²¹ V/m², and η its asymmetry. C_Q is the size of eQVzz/h, for ²⁵Mg, which has spin 5/2 and Q = +199 mb (Stone, IAEA, INDC(NDS)-0833, 2021). A site's number counts its element's sites in the structure's order. None is given as a value, since a gradient at Mg didn't settle.", "Mg1 has no gradient.", "At Mg2, Vzz = +0.50 along ⟨110⟩ and η = 0.70, so ²⁵Mg has C_Q = 2.39 MHz and its highest NQR line at 0.665 MHz. A coarser mesh of k-points changes it by 6%.", "At Mg3, Vzz = −0.34 along ⟨111⟩ (towards a neighbouring Mg) and η = 0, so ²⁵Mg has C_Q = 1.66 MHz and its highest NQR line at 0.497 MHz. A coarser mesh of k-points changes it by 9%.", "The gradient at Mg4 didn't settle, since its Vzz of about −0.14 changes by 0.06 on a coarser mesh of k-points.", "Vzz at other sites: Sr +3.69.", "At another element's site that isn't called unsure, a coarser mesh of k-points may change the gradient by up to a quarter, or by 0.04 × 10²¹ V/m² where it is small."]}, "run_times": {"this_property": ["r²SCAN single point with electric field gradients (29 atoms, 5×5×5 k-mesh): 14 s on 16 vCPUs (AMD EPYC).", "r²SCAN single point with electric field gradients (29 atoms, 4×4×4 k-mesh): 2.1 min on 4 vCPUs (Intel Xeon).", "Together these used 12 vCPU-minutes."]}}